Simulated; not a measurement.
{"formula": "SnO2", "space_group": "P4_2/mnm", "property": "a dopant's or impurity's charge states, levels and formation energy", "of": {"defect": "Bi on Sn's site"}, "series": ["Guests on Sn's site in SnO2 (P4_2/mnm)", "Bi on Sn's site in different crystals"], "results": {"r²SCAN": {"method": {"name": "r²SCAN supercell at one k-point, searched from several starting structures in PBEsol, corrected for its size, and set against HSE06's band edges, with the energies of the states that are stable or nearly so from a larger supercell of 144 atoms", "program": "VASP 6.6.1 for the supercells and the alignment of the band edges, and our DFT code for the host's permittivities, gap in HSE06 and competing phases, with our own scripts for the search, the relaxations and the size correction", "known_error": "As it's run here, 16 levels of single donors were 0.12 eV from measured ones on average, or 39% of their mean depth. It gave no value for 4 more, which may be the harder ones. The tests of the method as it's run here weren't blind: the calculation, and our rules for which values count, were refined after results on those cases had been seen, though nothing was fitted to them. With earlier builds and no larger supercell, a blind test missed our pass mark on 20 donors, whose depths were 0.15 eV from measured ones on average (75% of the mean depth). Formation energies were checked only for 8 interstitial 3d metals in Si, and were 0.43 eV (16%) from measured ones on average, and mostly too low.", "formation_energies": "They are VASP's, all lowered by 0.07 eV, which is our DFT code's difference from it on single points at a charge of +1, each with its own elements. That is because VASP's PAW files here are lighter."}, "values": {"host_band_gap_in_HSE06_eV": 2.85, "stable_charges": null, "transition_levels": [{"charges": "+1/0", "above_valence_band_eV": null, "below_conduction_band_eV": null}], "formation_energy_with_fermi_level_at_valence_band_top_eV": {"+1": -0.77, "0": null}, "formation_energy_with_fermi_level_in_mid_gap_eV": 0.66, "growth_for_these_energies": {"favours_the_defect": "most", "chemical_potentials_from_elements_at_0_K_eV": {"Bi": -1.73, "Sn": -3.41}, "in_equilibrium_with": ["O₂ gas at 1000 K and 1 bar", "solid Bi₂Sn₂O₇ from OQMD"]}}, "bader_charges": {"method": "Bader's partition of r²SCAN's density in our DFT code, on VASP's structures and spins, in units of e. They are usually much smaller than formal charges.", "by_the_cell's_charge": {"+1": {"guest": 2.68, "atom_that_it_replaces": 2.63, "nearest_neighbours": [{"element": "O", "count": 6, "mean_charge": -1.23, "in_the_perfect_crystal": -1.31}]}, "−1": {"guest": 2.1, "atom_that_it_replaces": 2.63, "nearest_neighbours": [{"element": "O", "count": 6, "mean_charge": -1.31, "in_the_perfect_crystal": -1.31}]}}}, "second_code": {"method": "Our DFT code repeated the stable states in r²SCAN as single points on VASP's structures and spins, with its own PAW files and its own energies of the elements. It then searched each for a lower electronic state, with the spin free and the atoms held. The structures, the band edges, any change in a larger supercell and any hydrogen-like estimate are taken from the first calculation, so those aren't checked.", "formation_energy_from_the_elements_in_mid_gap": {"VASP_eV": 2.41, "dft_eV": 2.34, "difference_as_percent": -2.7}, "search_by_charge": {"+1": "It found no state more than 0.05 eV lower.", "−1": "It found no state more than 0.05 eV lower."}}}, "HSE06": {"method": {"name": "HSE06 supercell at one k-point, with the atoms relaxed from where r²SCAN left them after a search in PBEsol, and corrected for its size, with r²SCAN's changes of energy in a larger supercell of 144 atoms", "program": "Our DFT code, after the semilocal runs in VASP 6.6.1, with our own scripts for the search, the relaxations and the size correction", "known_error": "As it's run here, 19 levels of single donors were 0.10 eV from measured ones on average, or 32% of their mean depth. It gave no value for 1 more, which may be the harder ones. The tests of the method as it's run here weren't blind: the calculation, and our rules for which values count, were refined after results on those cases had been seen, though nothing was fitted to them. With an earlier build of VASP, no larger supercell and the atoms held, a blind test missed our pass mark on 20 donors, whose depths were 0.13 eV from measured ones on average (59% of the mean depth)."}, "values": {"host_band_gap_eV": 2.86, "stable_charges": null, "transition_levels": [{"charges": "+1/-1", "above_valence_band_eV": null, "below_conduction_band_eV": null}]}}, "DD-RSH-CAM": {"method": {"name": "DD-RSH-CAM supercell at one k-point, with the atoms relaxed from where r²SCAN left them after a search in PBEsol, and corrected for its size, with r²SCAN's changes of energy in a larger supercell of 144 atoms", "program": "Our DFT code, after the semilocal runs in VASP 6.6.1, with our own scripts for the search, the relaxations and the size correction", "known_error": "As it's run here, 20 levels of single donors were 0.15 eV from measured ones on average, or 50% of their mean depth, and mostly too deep. The tests of the method as it's run here weren't blind: the calculation, and our rules for which values count, were refined after results on those cases had been seen, though nothing was fitted to them. With an earlier build of VASP, no larger supercell and the atoms held, a blind test missed our pass mark on 17 donors, whose depths were 0.19 eV from measured ones on average (79% of the mean depth)."}, "values": {"host_band_gap_eV": 4.14, "stable_charges": null, "transition_levels": [{"charges": "+1/-1", "above_valence_band_eV": null, "below_conduction_band_eV": null}]}}}, "agreement": "No functional gave this defect settled charges or levels, so there are none to compare.", "formation_energy_from_the_elements_in_mid_gap": {"about": "The guest comes from its element at 0 K, and any atom that it replaces returns to its own, so no compound limits their chemical potentials. The Fermi level is in the middle of HSE06's gap, and each method has its own lowest charge there. The elements have r²SCAN's structures and magnetic orders in each method, but for weak moments and moves worth under 0.05 eV, and any change that r²SCAN found in a larger supercell is added in each. Unless it's noted otherwise, the r²SCAN and rev-vdW-DF2 values are VASP's, shifted by our DFT code's difference from it on single points in r²SCAN. The HSE06 value comes from the same code and supercells as its levels, with no dispersion forces. The rev-vdW-DF2 value comes from single points in VASP on r²SCAN's structures and spins, at each charge within 0.5 eV of the lowest in r²SCAN. HSE06's and rev-vdW-DF2's formation energies haven't been checked against measurements.", "r²SCAN": {"program": "VASP, shifted towards our DFT code", "charge": 1, "energy_eV": 2.34}, "HSE06": {"program": "our DFT code", "charge": 1, "energy_eV": 2.41, "by_charge_with_fermi_level_at_valence_band_top_eV": {"+1": 0.98}}, "rev-vdW-DF2": {"program": "VASP, shifted towards our DFT code", "charge": 1, "energy_eV": 2.2}, "agreement": {"on_the_sign": "they agree", "spread_eV": 0.21, "spread_as_percent_of_the_mean_size": 9}}, "explaining_quantities": {"about": "These are for the first supercell, and the charges that came out stable, except those whose energy is only an estimate. Each functional relaxes from the last one's structure, and stops once it's predicted to gain under 8 meV more (16 in r²SCAN, after its first step), so distances may be a few hundredths of an Å off its own minimum, or still the last one's. One k-point can split bonds that should be equal, by as much as 6% for a soft centre in a narrow gap, and so a splitting of that size doesn't show a real distortion. A guest's move off its site may be false too. Orbitals are Kohn–Sham ones at the supercell's one k-point, which misses the band edges, and count from that functional's own valence-band top with no correction for the cell's charge, so they aren't transition levels. The nearest atoms needn't all be bonded.", "host_band_edges_on_r²SCAN's_structure_with_the_mean_potentials_aligned": {"r²SCAN": {"valence_band_top_eV": 0.0, "conduction_band_bottom_eV": 1.8}, "HSE06": {"valence_band_top_eV": -0.92, "conduction_band_bottom_eV": 1.93}}, "host_static_permittivity_in_r²SCAN_principal_values": [9.6, 12.0, 12.0], "r²SCAN": {"moments_and_shares": "within VASP's atomic spheres", "nearest_atoms_of_the_replaced_atom_Å": {"O": [2.06, 2.06, 2.07, 2.07, 2.07, 2.07]}, "by_charge": {"+1": {"is_settled": false, "no_atom_moved_in_this_functional": true, "nearest_atoms_Å": {"O": [2.1, 2.09, 2.11, 2.11, 2.11, 2.11]}, "guest_off_its_site_Å": 0.0, "largest_move_of_a_host_atom_Å": 0.04, "the_cell's_moment_μB": 0, "highest_filled_orbital": {"eV": -0.2, "percent_on_the_guest": 0}, "lowest_empty_orbital": {"eV": 1.78, "percent_on_the_guest": 23}}, "-1": {"is_settled": false, "nearest_atoms_Å": {"O": [2.22, 2.22, 2.26, 2.26, 2.27, 2.27]}, "guest_off_its_site_Å": 0.0, "largest_move_of_a_host_atom_Å": 0.21, "the_cell's_moment_μB": 0, "highest_filled_orbital": {"eV": 1.39, "percent_on_the_guest": 22}, "lowest_empty_orbital": {"eV": 3.12, "percent_on_the_guest": 3}}}}, "HSE06": {"moments_and_shares": "Hirshfeld's and Voronoi's, in our DFT code", "nearest_atoms_of_the_replaced_atom_Å": {"O": [2.06, 2.06, 2.06, 2.06, 2.06, 2.06]}, "by_charge": {"+1": {"is_settled": false, "nearest_atoms_Å": {"O": [2.07, 2.07, 2.08, 2.08, 2.08, 2.08]}, "guest_off_its_site_Å": 0.0, "largest_move_of_a_host_atom_Å": 0.04, "the_cell's_moment_μB": 0, "highest_filled_orbital": {"eV": -0.2, "percent_on_the_guest": 0}, "lowest_empty_orbital": {"eV": 3.18, "percent_on_the_guest": 16}}, "-1": {"is_settled": false, "nearest_atoms_Å": {"O": [2.23, 2.23, 2.26, 2.26, 2.27, 2.27]}, "guest_off_its_site_Å": 0.0, "largest_move_of_a_host_atom_Å": 0.21, "the_cell's_moment_μB": 0, "highest_filled_orbital": {"eV": 1.79, "percent_on_the_guest": 21}, "lowest_empty_orbital": {"eV": 4.2, "percent_on_the_guest": 2}}}}, "DD-RSH-CAM": {"moments_and_shares": "Hirshfeld's and Voronoi's, in our DFT code", "nearest_atoms_of_the_replaced_atom_Å": {"O": [2.06, 2.06, 2.06, 2.06, 2.07, 2.07]}, "by_charge": {"+1": {"is_settled": false, "nearest_atoms_Å": {"O": [2.07, 2.07, 2.07, 2.07, 2.07, 2.07]}, "guest_off_its_site_Å": 0.0, "largest_move_of_a_host_atom_Å": 0.04, "the_cell's_moment_μB": 0, "highest_filled_orbital": {"eV": -0.2, "percent_on_the_guest": 0}, "lowest_empty_orbital": {"eV": 4.6, "percent_on_the_guest": 15}}, "-1": {"is_settled": false, "nearest_atoms_Å": {"O": [2.24, 2.24, 2.27, 2.27, 2.27, 2.27]}, "guest_off_its_site_Å": 0.0, "largest_move_of_a_host_atom_Å": 0.22, "the_cell's_moment_μB": 0, "highest_filled_orbital": {"eV": 2.16, "percent_on_the_guest": 23}, "lowest_empty_orbital": {"eV": 5.55, "percent_on_the_guest": 2}}}}}, "structure": {"host": {"relaxed_in": "r²SCAN", "relaxed_by": "our DFT code", "cell": {"a": 4.759, "c": 3.201}, "sites": [["Sn", "2a", 0, 0, 0], ["O", "4f", 0.3059, 0.3059, 0]], "starting_structure": "a measured one from the Crystallography Open Database"}, "defect_in_r²SCAN": {"supercell_vectors_Å": [[9.519, 0.0, 0.0], [0.0, 9.519, 0.0], [0.0, 0.0, 9.603]], "the_16_nearest_atoms_from_the_guest_by_charge_Å": {"+1, not settled": [["O", 1.48, 1.49, 0.0], ["O", -1.47, -1.49, 0.0], ["O", 0.94, -0.94, 1.64], ["O", -0.94, 0.93, 1.64], ["O", -0.94, 0.93, -1.64], ["O", 0.94, -0.94, -1.64], ["Sn", 0.0, 0.0, 3.23], ["Sn", 0.0, 0.0, -3.23], ["O", -1.44, 3.28, 0.0], ["O", 1.45, -3.29, 0.0], ["O", -3.29, 1.45, 0.0], ["O", 3.29, -1.45, 0.0], ["Sn", 2.41, -2.41, 1.6], ["Sn", -2.41, 2.41, 1.6], ["Sn", -2.41, 2.41, -1.6], ["Sn", 2.41, -2.41, -1.6]], "-1, not settled": [["O", 1.57, 1.57, 0.0], ["O", -1.57, -1.57, 0.0], ["O", -0.99, 0.99, -1.78], ["O", 0.99, -0.99, 1.78], ["O", 0.99, -0.99, -1.78], ["O", -0.99, 0.99, 1.78], ["Sn", 0.0, 0.0, -3.23], ["Sn", 0.0, 0.0, 3.23], ["O", 1.45, -3.29, 0.0], ["O", -1.45, 3.29, 0.0], ["O", 3.29, -1.45, 0.0], ["O", -3.29, 1.45, 0.0], ["Sn", 2.4, -2.4, 1.62], ["Sn", -2.4, 2.4, 1.62], ["Sn", 2.4, -2.4, -1.62], ["Sn", -2.4, 2.4, -1.62]]}}}, "notes": {"on all the methods": ["Charges from +1 to −1 were calculated, in a supercell of 72 atoms whose images lie 9.5 Å apart. There, at one mean-value k-point, away from Γ, VASP relaxed 22 defect structures with PBEsol, and then, with r²SCAN, the best at each charge that the defect held. A relaxation stops, often at its first step in the second functional, once it is predicted to gain under 4 meV more in the first or 8 meV in the second (16 after its first step), and that gain is counted. One that runs out of steps may have up to 50 meV left. The size correction (after Kumagai and Oba) uses a static permittivity of 9.6 to 12.0 by axis. Of the structures in PBEsol, 12 began from random distortions, at charges of +1, 0 and −1. Where PBEsol left other forms near the best there, the lowest few were relaxed in r²SCAN too. That stage found no clearly lower state that is counted.", "Spin–orbit coupling is left out, and could move a level in the 6p shell of Bi by half an eV or more, though hardly one in its 6s shell.", "Only the nearest neighbours are listed, so longer bonds may be left out.", "Every value leaves out spin–orbit coupling, which in r²SCAN hardly changes the host's gap.", "The host was relaxed with its symmetry kept. On a coarser k-mesh that both codes took, VASP's gap with the supercell's PAW files differs from our DFT code's in HSE06 by −0.016 eV (−0.5%), and in DD-RSH-CAM by −0.038 eV (−0.9%).", "DD-RSH-CAM's share of exact exchange comes from the electronic permittivity in r²SCAN, and wasn't made self-consistent. Fitted to the screening in the random-phase approximation on r²SCAN's bands, its inverse range is 1.46 Å⁻¹.", "The search can still miss a lower structure. In 91 settled defects of a random sample, twelve further random starting structures at each charge that they held lowered the least energy at some Fermi level by over 0.1 eV in 11, in r²SCAN's first supercell. The median of those falls was 0.4 eV (17% of the gap), and the largest 1.9 eV. Counting unstable charges too, 27 of 424 states fell by over 0.1 eV. This record's values include no such further random structures.", "To scale any error here, 0.1 eV is 3.5% of this crystal's gap in HSE06. The tests and other runs of ours that the methods' notes cite mostly used earlier builds of the programs."], "on r²SCAN": ["Aligned by the mean electrostatic potential, HSE06's valence-band top lies 0.92 eV below r²SCAN's, and its conduction-band bottom 0.13 eV above r²SCAN's, whose gap is 1.80 eV with the supercell's settings. Unless it is said below, a deep level stays put while those edges move, so its depth changes by that edge's shift.", "With r²SCAN, VASP also relaxed the states that are stable or nearly so in a larger supercell, of 144 atoms whose images lie 13.5 Å apart, and corrected them likewise. That changed their energies by +0.02 eV at +1 and 0.00 eV at −1. The results include those changes, while the structures are the first cell's. Any other charge takes the change of the nearest one that was repeated. Counting from the valence-band top, the first cell alone gave (+1/−1) unsettled at 2.48 eV.", "The level (+1/0) isn't settled: at a charge of 0, the search for a trapped electron found, as its lowest, one that has at most a quarter of its orbital on any one atom, and whose depth this method can't give. Such a carrier can still be a small polaron that one atom shares with its neighbours. By r²SCAN or r²SCAN+rVV10, with the self-interaction taken out, most that we examined had over two thirds of their orbital on seven atoms. Whatever that state's energy, the charges +1 and −1 cross 2.46 eV above the valence-band top and 0.39 eV below the conduction-band bottom, so the donor level is at least that deep.", "At a charge of +1, it has 6 O at 2.10 Å, where Sn had 6 O at 2.06 Å. At a charge of −1, it has 6 O at 2.22 to 2.27 Å, where Sn had 6 O at 2.06 Å.", "These further numbers aren't settled. A state at a charge of 0 isn't counted, since a carrier might trap itself more deeply. If it is counted, then by r²SCAN's own states, at +1, 0 and −1, (+1/0) lies 0.53 eV below the conduction-band bottom, and (0/−1) lies 0.24 eV below the conduction-band bottom. At a charge of 0 the search for a trapped electron found one that is bound by 1.02 eV, but only 24% of it lies on its leading atom. The distortion that traps the electron costs 0.71 eV, so that its light would peak at 1.13 eV.", "Whether a charge more negative than 0 is stable isn't known, since that turns on an energy that this method can't give.", "These numbers aren't settled, and are only for information. The charges that came out stable are +1 and −1. With the Fermi level at the valence-band top, the formation energy came out at 2.06 eV or less at a charge of 0 and 4.16 eV at −1. A bound isn't a run's energy, but that of the next charge with a weakly bound carrier added. Counted from the valence-band top, the runs put the level (+1/−1) at 2.46 eV.", "O₂ is taken as no richer than at 1000 K and 1 bar, and all else is at 0 K. With the Fermi level less than 0.77 eV above the valence-band top its energy is below zero, so it would form until it had pushed the Fermi level back.", "HSE06 often makes so wide a gap too narrow, by a few tenths of an eV or, in the widest, by over 2 eV, so levels may lie further from one edge or both than is given, and one just inside the true gap may be missed. The edges' error also passes into the formation energies of charged states, and of those with a shallow or localised carrier.", "The chemical potentials rest on energies at 0 K in r²SCAN, by our DFT code, of the elements, the host and any competing phases, each relaxed within its symmetry and searched for lower magnetic states in small cells. Those phases were picked from lists of known and predicted crystals by earlier calculations and learned potentials' estimates, so one may have been missed. Unmeasured cells that seem to be only the host with a little of the guest weren't counted."], "on HSE06": ["Our DFT code then relaxed the perfect cell and three of the defect's structures in HSE06, on the same lattice. The perfect cell's atoms hardly moved. The valence-band top and the gap of 2.86 eV are HSE06's by our DFT code for the crystal's own cell, whose atoms were relaxed likewise, but on a k-mesh and with its symmetry kept. That widened the gap by 0.01 eV.", "At each structure's end our DFT code searched for a lower electronic state, with the net spin free. The atoms were held in that search, so it can miss a state that is lower only once they have moved. For the states that count it found none more than 0.03 eV lower.", "With r²SCAN, VASP also relaxed the states that are stable or nearly so in a larger supercell, of 144 atoms whose images lie 13.5 Å apart, and corrected them likewise. That changed their energies by +0.02 eV at +1 and 0.00 eV at −1. HSE06 wasn't run in that cell, and its energies at those charges are given the same changes. Any other charge takes the change of the nearest one that was repeated.", "As the Fermi level rises through the gap, the defect's charge seems to go from +1 to −1. (+1/−1) isn't settled: at a charge of 0, the search for a trapped electron found, as its lowest, one that has at most a quarter of its orbital on any one atom, and whose depth this method can't give. Such a carrier can still be a small polaron that one atom shares with its neighbours. By r²SCAN or r²SCAN+rVV10, with the self-interaction taken out, most that we examined had over two thirds of their orbital on seven atoms. Whatever that state's energy, the charges +1 and −1 cross 2.44 eV above the valence-band top and 0.43 eV below the conduction-band bottom, so the donor level is at least that deep. The charge of −1 may not be stable at all, since the state at a charge of 0 may lie lower.", "Counting from the valence-band top, the study from r²SCAN's energies, in HSE06's gap of 2.85 eV on r²SCAN's structure, has (+1/−1) unsettled at 2.46 eV. Not all of that study's levels are settled.", "At a charge of +1, it has 6 O at 2.07 Å, where Sn had 6 O at 2.06 Å. At a charge of −1, it has 6 O at 2.23 to 2.27 Å, where Sn had 6 O at 2.06 Å.", "The defect's own relaxation in HSE06 gained 0.03 eV at +1 and 0.00 eV at −1.", "These further numbers aren't settled. A state at a charge of 0 isn't counted, since a carrier is held only weakly or loosely, and a distortion that wasn't calculated might trap it. If it is counted, then by HSE06's own states, at +1, 0 and −1, (+1/0) lies 0.48 eV below the conduction-band bottom, and (0/−1) lies 0.38 eV below the conduction-band bottom.", "HSE06 often makes so wide a gap too narrow, by a few tenths of an eV or, in the widest, by over 2 eV, so levels may lie further from one edge or both than is given, and one just inside the true gap may be missed."], "on DD-RSH-CAM": ["Our DFT code then relaxed the perfect cell and three of the defect's structures in DD-RSH-CAM, on the same lattice. The perfect cell's atoms moved by up to 0.01 Å, which gained 0.02 eV, and the defect's structures were given the same moves beforehand. The valence-band top and the gap of 4.14 eV are DD-RSH-CAM's by our DFT code for the crystal's own cell, whose atoms were relaxed likewise, but on a k-mesh and with its symmetry kept. That widened the gap by 0.02 eV. DD-RSH-CAM's share of exact exchange falls from 100% at short range to 24% at long range, which is the inverse of the crystal's electronic permittivity, and is half way between at 0.3 Å.", "At each structure's end our DFT code searched for a lower electronic state, with the net spin free. The atoms were held in that search, so it can miss a state that is lower only once they have moved. For the states that count it found none more than 0.03 eV lower.", "With r²SCAN, VASP also relaxed the states that are stable or nearly so in a larger supercell, of 144 atoms whose images lie 13.5 Å apart, and corrected them likewise. That changed their energies by +0.02 eV at +1 and 0.00 eV at −1. DD-RSH-CAM wasn't run in that cell, and its energies at those charges are given the same changes. Any other charge takes the change of the nearest one that was repeated.", "As the Fermi level rises through the gap, the defect's charge seems to go from +1 to −1. (+1/−1) isn't settled: at a charge of 0, the search for a trapped electron found, as its lowest, one that has at most a quarter of its orbital on any one atom, and whose depth this method can't give. Such a carrier can still be a small polaron that one atom shares with its neighbours. By r²SCAN or r²SCAN+rVV10, with the self-interaction taken out, most that we examined had over two thirds of their orbital on seven atoms. Whatever that state's energy, the charges +1 and −1 cross 3.41 eV above the valence-band top and 0.73 eV below the conduction-band bottom, so the donor level is at least that deep. The charge of −1 may not be stable at all, since the state at a charge of 0 may lie lower.", "Counting from the valence-band top, the study from r²SCAN's energies, in HSE06's gap of 2.9 eV, has (+1/−1) unsettled at 2.46 eV. Not all of that study's levels are settled.", "At a charge of +1, it has 6 O at 2.07 Å, where Sn had 6 O at 2.06 Å. At a charge of −1, it has 6 O at 2.24 to 2.27 Å, where Sn had 6 O at 2.06 Å.", "The defect's own relaxation in DD-RSH-CAM gained 0.06 eV at +1 and 0.01 eV at −1.", "These further numbers aren't settled. A state at a charge of 0 isn't counted, since a carrier is held only weakly or loosely, and a distortion that wasn't calculated might trap it. If it is counted, then by DD-RSH-CAM's own states, at +1, 0 and −1, (+1/0) lies 0.75 eV below the conduction-band bottom, and (0/−1) lies 0.71 eV below the conduction-band bottom.", "In our tests on oxides of Zn, Cd or main-group metals, DD-RSH-CAM's gap was usually wider than the measured one, in nine of them by 0.7 eV on average. So this gap may be too wide, and levels may lie nearer one edge or both than is given."]}, "run_times": ["HSE06 single point, with a search for lower states, in our DFT code (72 atoms): 282 s on 8 vCPUs (AMD EPYC).", "HSE06 relaxation, with a search for lower states, in our DFT code (72 atoms): 135 s on 8 vCPUs (AMD EPYC).", "HSE06 band edges of the host in our DFT code (6 atoms): 7 s on 16 vCPUs (AMD EPYC).", "HSE06 relaxation of the host's own cell in our DFT code (6 atoms): 16 s on 8 vCPUs (AMD EPYC).", "HSE06 band edges of the host in our DFT code (6 atoms): 15 s on 8 vCPUs (AMD EPYC).", "HSE06 relaxation, with a search for lower states, in our DFT code, 3 runs (72 atoms): 14 to 23 s each on one H200.", "DD-RSH-CAM single point, with a search for lower states, in our DFT code (72 atoms): 334 s on 8 vCPUs (AMD EPYC).", "DD-RSH-CAM relaxation, with a search for lower states, in our DFT code (72 atoms): 217 s on 8 vCPUs (AMD EPYC).", "DD-RSH-CAM band edges of the host in our DFT code (6 atoms): 11 s on 16 vCPUs (AMD EPYC).", "DD-RSH-CAM relaxation of the host's own cell in our DFT code (6 atoms): 16 s on 8 vCPUs (AMD EPYC).", "DD-RSH-CAM band edges of the host in our DFT code (6 atoms): 15 s on 8 vCPUs (AMD EPYC).", "DD-RSH-CAM relaxation, with a search for lower states, in our DFT code, 3 runs (72 atoms): 23 to 37 s each on one H200.", "HSE06 single point of a reference in our DFT code, 2 runs (2 atoms): 22 to 30 s each on 8 vCPUs (AMD EPYC).", "r²SCAN single point, with a search for lower states, in our DFT code, 3 runs (72 atoms): 32 to 113 s each on 8 vCPUs (AMD EPYC, Intel Xeon).", "r²SCAN single point of a reference in our DFT code, 2 runs (2 atoms): 3 to 5 s each on 8 vCPUs (AMD EPYC)."]}